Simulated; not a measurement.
{"formula": "Ba2CuPuO6", "space_group": "I4/m", "property": "Bader charges", "method": {"name": "r²SCAN+U (U = 1 eV on Pu), with Bader's analysis of the density", "program": "our DFT code", "known_error": "In our tests on over 100 crystals, our DFT code's and VASP's mean charges of an element differed by 0.01 e in the median, and by about 0.3 e at most, in perchlorates, where our DFT code's match a calculation with all the electrons."}, "notes": ["Sites are numbered by element in the order of the structure's list, and are given only where an element's atoms differ by 0.05 e or more.", "A Bader charge is not an oxidation state: in a salt it's usually smaller, and in an alloy it also counts how the atoms share the space.", "Our own script averages the atoms' charges, and gives any maximum of the density on a bond between two like atoms of a non-metal or metalloid to those atoms.", "The values leave out spin–orbit coupling.", "The remaining notes are on the crystal's structure and ground state.", "With spin–orbit coupling a gap in r²SCAN+U is usually too narrow, so it needn't be nearer the real one than the gap without.", "r²SCAN+U can choose the wrong magnetic order, or give one to a crystal that really has none."], "caution": "The crystal's structure or ground state is in some doubt; see the notes after the results.", "structure": {"cell": {"a": 5.762, "c": 8.757}, "sites": [["Ba", "4d", 0, 0.5, 0.25], ["Cu", "2a", 0, 0, 0], ["Pu", "2b", 0, 0, 0.5], ["O", "4e", 0, 0, 0.2748], ["O", "8h", 0.2341, 0.2461, 0]], "relaxed_in": "r²SCAN+U (U = 1 eV on Pu)", "starting_structure": "a calculated one, made by putting other elements into a structure from the Materials Project or the Crystallography Open Database and relaxing it with the learned potential PET-OMat"}, "values": {"mean_charges_e": {"Ba": 1.6, "Cu": 1.24, "Pu": 2.55, "O": -1.17}, "charges_of_unlike_sites_e": {"O1": -1.12, "O2": -1.19}, "mean_basin_volumes_Å3": {"Ba": 22.4, "Cu": 9.0, "Pu": 13.3, "O": 13.0}}, "ground_state": {"method": "r²SCAN+U", "program": "our DFT code", "energy_above_hull_meV_per_atom": 3, "magnetic_order": "antiferromagnetic"}, "notes_on_the_results": {"notes": ["The remaining notes are on the crystal's structure and ground state.", "The crystal's structure is within 0.1 Å of space group I4/mmm.", "The ground state's moments on plutonium are the spins alone, without the orbital moments that spin–orbit coupling brings. The real moments on plutonium, and their order, may be quite different, or they may vanish.", "An order of the f orbitals strains the crystal by up to 0.4% and shifts atoms by up to 0.04 Å, which is averaged out in the structure that is given.", "The crystal has moments on Cu, which has no U, and in our tests on such compounds the gap in r²SCAN+U was typically a third of HSE06's."]}, "run_times": {"this_property": ["Our DFT code, r²SCAN+U single point with Bader charges (20 atoms, 168 k-points, spin-polarised): 6.3 min on 16 vCPUs (Intel Xeon)."]}}